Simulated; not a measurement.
{"formula": "C11H14ClN3O", "space_group": "P2_1", "property": "relaxed structure and formation energy", "method": {"name": "r²SCAN+rVV10", "program": "dft", "known_error": "On molecular and organic crystals with hydrogen in our tests, none with a Hubbard U, it put 14 formation energies 0.1 eV per atom below their measured enthalpies, and made volumes 5% too small, on average. Its competing phases and elements may have used any of our builds. Put on one zero, their energies agreed within 0.13 meV per atom in nine of ten, but about one magnetic run in fifty ended in another state."}, "notes": ["The hull is built from a list of measured and predicted phases of these elements, in the same method. Most of those were relaxed by a learned potential and then loosely by DFT, which in a few left the potential's cell as it was.", "The formation energy leaves out zero-point energy, which matters with so much hydrogen, and in our tests those of compounds rich in N–H bonds lay 0.06 to 0.19 eV per atom below their measured enthalpies.", "The cohesive energy is relative to free atoms, and not to free molecules.", "An organic compound can lie far above the hull and still keep, since its bonds change only over high barriers.", "The groups are judged by their atoms' distances, and leave out bonds to metals.", "A label such as C1 counts that element's sites, in the structure's order.", "The formation energy is relative to graphite, H₂ molecules, O₂ molecules, N₂ molecules and Cl₂ molecules.", "Our list of phases has no other structure of this formula, so none was compared.", "In a crystal of molecules, the gap in r²SCAN+rVV10 was typically 35 to 45% narrower than by G₀W₀ in our tests."], "caution": "Some of these results are doubtful; see the notes after them.", "values": {"formation_energy_eV_per_atom": -0.233, "energy_above_hull_meV_per_atom": 136, "cohesive_energy_eV_per_atom": 4.77, "band_gap_eV": 3.43, "gap_is_direct": true, "least_direct_gap_eV": 3.43, "density_g_per_cm3": 1.47, "volume_Å3_per_atom": 9.01, "magnetic_order": "none", "covalent_groups_of_non_metals_per_formula_unit": {"C11H14N3O": 1}, "dimensions_of_bonding": 0, "is_polar": true, "nearest_neighbours_Å": {"H–N": 1.01, "C–H": 1.08, "C–O": 1.24, "C–N": 1.33, "C–C": 1.38, "H–Cl": 2.13}, "neighbours": {"C1 and C5": "3 C at 1.38 to 1.49 Å", "C2": "1 N at 1.37 Å and 2 C at 1.39 and 1.42 Å", "C3, C4, C9 and C10": "1 H at 1.08 Å and 2 C at 1.38 to 1.41 Å (C–C–C 117 to 122°)", "C6": "2 H at 1.09 Å (106° apart) and 2 C at 1.49 and 1.53 Å (C–C–C 117°)", "C7": "1 H at 1.08 Å, 1 N at 1.37 Å and 1 C at 1.38 Å (N–C–C 110°)", "C8": "1 H at 1.09 Å, 1 N at 1.48 Å and 2 C at 1.52 and 1.53 Å", "C11": "1 O at 1.24 Å, 1 N at 1.33 Å (O–C–N 124°) and 1 C at 1.52 Å", "H1 and H8": "1 N at 1.02 to 1.04 Å, facing 1 Cl at 2.13 to 2.22 Å (N–H···Cl 165 to 169°)", "H2": "1 N at 1.03 Å, facing 1 Cl at 2.31 Å (N–H···Cl 153°)", "H3, H6, H7, H10, H11, H12, H13 and H14": "1 C at 1.08 to 1.09 Å", "H4": "1 N at 1.03 Å, facing 1 O at 2.28 Å (N–H···O 127°)", "H5": "1 N at 1.01 Å", "H9": "1 N at 1.01 Å, facing 1 Cl at 2.52 Å (N–H···Cl 145°)", "O": "1 C at 1.24 Å", "N1": "3 H (2 at 1.03 and 1 at 1.04 Å) and 1 C at 1.48 Å", "N2": "1 H at 1.01 Å and 2 C at 1.37 Å (C–N–C 109°)", "N3": "2 H at 1.01 and 1.02 Å (118° apart) and 1 C at 1.33 Å", "Cl": "1 H at 2.13 Å"}, "lowest_mixture_of_other_formulas": [{"formula": "C", "share_of_atoms": 0.35}, {"formula": "NH3·H2O", "space_group": "Pbca", "share_of_atoms": 0.233, "formation_energy_eV_per_atom": -0.675}, {"formula": "NH4Cl", "space_group": "P-43m", "share_of_atoms": 0.2, "formation_energy_eV_per_atom": -0.706, "structure_is_from": "the Materials Project"}, {"formula": "NH3", "space_group": "P2_13", "share_of_atoms": 0.133, "formation_energy_eV_per_atom": -0.365, "structure_is_from": "the Materials Project"}, {"formula": "CH4", "space_group": "I-43m", "share_of_atoms": 0.083, "formation_energy_eV_per_atom": -0.258, "structure_is_from": "the Materials Project"}], "energy_above_that_mixture_meV_per_atom": 136}, "structure": {"cell": {"a": 7.446, "b": 5.2, "c": 14.279, "beta": 102.22}, "sites": [["C", "2a", -0.0148, 0.0183, 0.3361], ["C", "2a", 0.0109, 0.2373, 0.3969], ["C", "2a", 0.1377, 0.8703, 0.3273], ["C", "2a", 0.1838, 0.3124, 0.448], ["C", "2a", 0.2075, 0.5, 0.7049], ["C", "2a", 0.2973, 0.2928, 0.771], ["C", "2a", 0.2891, 0.7032, 0.6684], ["C", "2a", 0.3671, 0.3675, 0.8763], ["C", "2a", 0.3094, 0.9452, 0.3775], ["C", "2a", 0.3326, 0.1633, 0.437], ["C", "2a", 0.5164, 0.5711, 0.89], ["H", "2a", 0.1118, 0.3204, 0.9098], ["H", "2a", 0.1621, 0.6351, 0.8952], ["H", "2a", 0.1218, 0.7015, 0.2816], ["H", "2a", 0.2598, 0.4752, 0.9934], ["H", "2a", 0.1843, 0.9988, 0.5688], ["H", "2a", 0.2016, 0.1332, 0.77], ["H", "2a", 0.2015, 0.4822, 0.493], ["H", "2a", 0.2212, 0.128, 0.123], ["H", "2a", 0.2929, 0.8081, 0.1376], ["H", "2a", 0.4209, 0.1934, 0.9144], ["H", "2a", 0.4162, 0.2133, 0.7473], ["H", "2a", 0.4322, 0.7572, 0.6811], ["H", "2a", 0.4293, 0.834, 0.3708], ["H", "2a", 0.4696, 0.2167, 0.4747], ["O", "2a", 0.4855, 0.7934, 0.9133], ["N", "2a", 0.2156, 0.4586, 0.9205], ["N", "2a", 0.1587, 0.8451, 0.6075], ["N", "2a", 0.3228, -0.0056, 0.1267], ["Cl", "2a", 0.0428, 0.473, 0.1137]], "relaxed_in": "r²SCAN+rVV10", "before_relaxation": {"source": "a measured one from the Crystallography Open Database", "space_group": "P2_1", "cell": {"a": 7.639, "b": 5.279, "c": 14.597, "beta": 100.05}, "sites": [["C", "2a", 0.0008, 0, 0.3369], ["C", "2a", 0.0179, 0.2114, 0.3969], ["C", "2a", 0.1511, 0.8577, 0.3287], ["C", "2a", 0.1831, 0.2834, 0.4483], ["C", "2a", 0.1838, 0.482, 0.7043], ["C", "2a", 0.2646, 0.2856, 0.7738], ["C", "2a", 0.2674, 0.6769, 0.6676], ["C", "2a", 0.3048, 0.3801, 0.875], ["C", "2a", 0.3127, 0.9297, 0.3786], ["C", "2a", 0.3283, 0.1412, 0.4374], ["C", "2a", 0.4404, 0.5901, 0.8888], ["H", "2a", 0.0512, 0.3495, 0.8832], ["H", "2a", 0.0945, 0.6419, 0.8798], ["H", "2a", 0.142, 0.7164, 0.2901], ["H", "2a", 0.1636, 0.4973, 0.9651], ["H", "2a", 0.1821, 0.9763, 0.5783], ["H", "2a", 0.1839, 0.1426, 0.7704], ["H", "2a", 0.1936, 0.4221, 0.4882], ["H", "2a", 0.3116, 0.1578, 0.1219], ["H", "2a", 0.3469, 0.8616, 0.1191], ["H", "2a", 0.35, 0.2379, 0.9155], ["H", "2a", 0.3742, 0.2255, 0.7564], ["H", "2a", 0.3886, 0.7108, 0.6817], ["H", "2a", 0.4137, 0.8364, 0.3732], ["H", "2a", 0.4398, 0.1862, 0.4699], ["O", "2a", 0.3998, 0.8056, 0.9069], ["N", "2a", 0.1398, 0.4761, 0.9032], ["N", "2a", 0.1461, 0.8153, 0.6071], ["N", "2a", 0.3966, 0.0281, 0.1245], ["Cl", "2a", 0.1143, 0.4966, 0.1163]]}}, "measured": ["Measured at an unlisted temperature: a = 7.639 Å, b = 5.279 Å, c = 14.597 Å and β = 100.05° (In et al., Acta Crystallographica B, 2001; COD 2103567). The relaxed volume is 6.8% smaller. In the measured cell, the relaxed fractional coordinates put the farthest atom 0.79 Å from its measured place."], "notes_on_the_results": {"notes": ["DFT reaches this structure both by itself and after a learned potential has taken the relaxation's first steps. No distortion of lower symmetry was looked for, except any that an order of spins or orbitals brings, so the crystal may be unstable against one.", "The crystal's relaxation moved far from the starting structure.", "Its volume ends 7% smaller than in the measured structure from which it began. The calculation leaves out thermal and zero-point expansion.", "The strongest bonds, judged by their lengths, form separate C₁₁H₁₄ON₃ groups and single Cl atoms, and the shortest contact between those is H–Cl at 2.13 Å. Between atoms other than H it is C–O at 3.00 Å.", "No moments survive from a start with parallel spins.", "The band gap is direct, at a point near k = (0.01, 0.46, 0.1). The valence bands are as high at the zone-boundary point k = (0, 0.5, 0.5), to within 0.01 eV. The conduction bands are as low at a point near k = (0, 0.44, 0.5), to within 0.01 eV. Here k is in the reciprocal axes of the conventional cell."]}, "run_times": {"relaxation_and_ground_state": ["The learned potential PET-MAD, first guess at the structure, which DFT may not use (60 atoms): 33 s on 4 vCPUs (AMD EPYC).", "r²SCAN+rVV10 single point, 2 runs (60 atoms, 18 k-points, spin-polarised): 15 to 20 s each on 16 vCPUs (AMD EPYC).", "r²SCAN+rVV10 relaxation, 4 runs (60 atoms): from 15 s (12 k-points, 6 steps) to 37 s (18 k-points, 18 steps) on 16 vCPUs (AMD EPYC), summing to 1.8 min.", "r²SCAN+rVV10 single point with band energies, 3 runs (60 atoms, 18 k-points): from 13 s (bands at 11 k-points) to 19 s (bands at 55 k-points) on 16 vCPUs (AMD EPYC), summing to 47 s.", "Together these used 52 vCPU-minutes."]}}